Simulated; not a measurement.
{"formula": "MnPt2", "space_group": "Cmcm", "property": "orbital make-up of the electronic states", "method": {"name": "r²SCAN, with Löwdin's projections of the states", "program": "our DFT code", "known_error": "In our tests on 61 crystals, our DFT code and VASP agreed within 0.05 eV on a centre and 1 point on a share nine times in ten, but another choice of orbitals often changes a share by 10 to 60% of itself, and typically moves a centre by 0.1 eV, or by 0.3 for an early metal's d and 0.7 for a metal's p."}, "notes": ["Our DFT code projects the states on free atoms' orbitals, made orthogonal by Löwdin's method, and our own script averages over energy, so counts and shares are approximate.", "A shell's centre is the mean energy of the middle 80% of its filled states, over all its element's atoms, and its marks are the means around their 10% and 90% points. Its count includes its share of the bonds, so a formally empty shell has one too.", "Energies are from the Fermi level, and states are counted down to −12 eV. A shell may have gaps between its marks, so its centre is a mean and needn't be a level. Weight in a distant band can pull a mark far out, and the centre too.", "Densities of states are of both spins, and are converged to about 5%, except beside narrow peaks and in dips. Those at the Fermi level are averaged over about 0.1 eV, so beside a steep edge they take in its tail.", "The rest of the states lies in shells that aren't named, such as most elements' outer s, or in no orbital, as between the atoms. Most metals' empty p shells aren't projected on, so their neighbours' counts and shares take in part of that weight.", "These states are calculated without spin–orbit coupling, which would split Pt 5d.", "The remaining notes are on the crystal's structure and ground state.", "r²SCAN can give a metal moments that are too large, or that the real one lacks, and can choose the wrong order.", "r²SCAN's large moments on Mn made several metals' volumes over 5% too large in our tests."], "caution": "The crystal's structure or ground state is in some doubt; see the notes after the results.", "values": {"filled_shells": {"Mn 3d": {"electrons_per_atom": 5.5, "centre_eV": -3.25, "lower_mark_eV": -5.4, "upper_mark_eV": -1.3}, "Pt 5d": {"electrons_per_atom": 9.1, "centre_eV": -3.48, "lower_mark_eV": -5.9, "upper_mark_eV": -1.0}}, "states_at_the_fermi_level_per_eV_per_atom": 0.62, "mean_states_per_eV_per_atom_in_ranges_from_the_fermi_level": {"−1.5 to 0 eV": 0.89, "−0.3 to 0 eV": 0.57, "0 to 0.3 eV": 0.49, "0 to 1.5 eV": 0.43}, "shares_at_the_fermi_level_percent": {"Pt 5d": 70, "Mn 3d": 12, "the rest": 18}, "states_at_the_fermi_level_per_eV_per_atom_of_its_element": {"Mn 3d": 0.22, "Pt 5d": 0.65}}, "structure": {"cell": {"a": 3.832, "b": 11.813, "c": 3.968}, "sites": [["Mn", "4c", 0, 0.0866, 0.25], ["Pt", "4c", 0, 0.4206, 0.25], ["Pt", "4c", 0, 0.7446, 0.25]], "relaxed_in": "r²SCAN", "starting_structure": "a calculated one from the Alexandria database"}, "ground_state": {"method": "r²SCAN", "program": "our DFT code", "energy_above_hull_meV_per_atom": 34, "magnetic_order": "antiferromagnetic"}, "notes_on_the_results": {"notes": ["Within 1.5 eV of the Fermi level the density of states, per eV and atom and averaged over about 0.1 eV, is highest (1.33) at −1.45 eV. Within 1.5 eV of the Fermi level it is lowest (0.29) at +0.80 eV.", "The remaining notes are on the crystal's structure and ground state.", "Another structure of this formula, one built by analogy with a form of MnPd₂, in space group Pnma, lies 21 meV per atom below the crystal."]}, "run_times": {"this_property": ["Our DFT code, r²SCAN single point with density of states (6 atoms, 900 k-points, 5,508-point k-mesh for the density of states, spin-polarised): 97 s on 16 vCPUs (AMD EPYC)."]}}